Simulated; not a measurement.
{"formula": "Ti5Os2", "space_group": "R-3m", "property": "Mössbauer parameters", "of": {"nucleus": "189Os"}, "method": {"name": "r²SCAN", "program": "dft", "known_error": "These runs use's own PAW data, which differ from the ground state's."}, "notes": ["The parameters are for atoms at rest. Velocities are for the γ ray of 36.2 keV. The coupling is eQVzz, for the ground level's tabulated quadrupole moment Q of +860 mb (Stone, IAEA, INDC(NDS)-0833, 2021).", "The isomer shift is against a source of ¹⁸⁹Ir, from the density at the nucleus by a straight line that is fitted to the measured shifts of 5 sites. So few sites, none of them in an alloy, make the known error itself unsure, and three of them are complex ions, which we calculated in salts of our own choice. We haven't compared this nucleus's calculated couplings with measured ones.", "Spin–orbit coupling is left out, which can move the gradients at and beside Os. In our tests it moved some heavy elements' by next to nothing, and Bi's in Bi₂Se₃ by over half."], "values": {"sites": {"Os": {"isomer_shift_mm_per_s": -1.47, "quadrupole_coupling_mm_per_s": -0.65, "Vzz_1e21_V_per_m2": -0.91, "asymmetry": 0, "Vzz_axis": "along c (towards a neighbouring Ti)"}}}, "structure": {"cell": {"a": 4.416, "c": 19.259}, "sites": [["Ti", "3a", 0, 0, 0], ["Ti", "6c", 0, 0, 0.1541], ["Ti", "6c", 0, 0, 0.4251], ["Os", "6c", 0, 0, 0.286]], "relaxed_in": "r²SCAN", "starting_structure": "a guess, made by putting other elements into another crystal's structure, and relaxing or resizing it with learned potentials"}, "ground_state": {"method": "r²SCAN", "program": "dft", "energy_above_hull_meV_per_atom": 0, "magnetic_order": "none"}, "notes_on_the_results": {"notes": ["By Löwdin's projections in the DFT code, Os's d orbitals hold 7.12 electrons, and dxy + dx²−y² − (dxz + dyz)/2 − dz² is 0.00, with z along the axis of Vzz. These counts move charge from anions to cations, so they compare only between sites with like neighbours, and to about 0.03 electron. A positive imbalance makes Vzz more positive, but uneven p orbitals, which aren't counted, often outweigh it."]}, "run_times": {"this_property": ["r²SCAN single point with electric field gradients (7 atoms, 4,000 k-points): 98 s on 4 vCPUs (Intel Xeon).", "r²SCAN single point with electric field gradients on a coarser k-mesh as a check (7 atoms, 2,048 k-points): 37 s on 4 vCPUs (Intel Xeon).", "r²SCAN single point (7 atoms, 864 k-points): 24 s on 4 vCPUs (Intel Xeon).", "Together these used 11 vCPU-minutes."]}}